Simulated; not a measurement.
{"formula": "Rb2MgNp2Se6", "space_group": "C2/m", "property": "Mössbauer parameters", "of": {"nucleus": "237Np"}, "method": {"name": "r²SCAN+rVV10", "program": "dft", "known_error": "In our tests its isomer shifts missed 6 measured ones by 6 mm/s on average, of a range of 92."}, "notes": ["The parameters are for atoms at rest. They are calculated with harder PAW data than usual. Velocities are for the γ ray of 59.54 keV. The coupling is eQVzz, for the ground level's tabulated quadrupole moment Q of +3886 mb (Stone, IAEA, INDC(NDS)-0833, 2021).", "The isomer shift is against NpAl₂, from the density at the nucleus by a straight line that is fitted to the measured shifts of 6 sites. So few sites, of which only one is in a metal, make the known error itself unsure. The one of Np(VI) was missed by 16 mm/s when it was left out of the fit. We haven't compared this nucleus's calculated couplings with measured ones.", "Spin–orbit coupling is left out, which can move the gradients at and beside Np. In our tests it moved some heavy elements' by next to nothing, and Bi's in Bi₂Se₃ by over half.", "The gradients are those of the magnetic state, whose order, uneven filling of the orbitals or slight distortion can give a site a gradient or an asymmetry that the structure's symmetry forbids.", "The remaining notes are on the crystal's structure and ground state.", "A partly filled 5f shell has several states in r²SCAN, and a calculation can end in one that is up to 0.1 eV per atom above the lowest, with another gap and another ranking of the magnetic orders.", "The ground state's moments on neptunium are the spins alone, without the orbital moments that spin–orbit coupling brings. The real moments on neptunium, and their order, may be quite different, or they may vanish.", "r²SCAN puts the filled 5f levels of neptunium too high and the empty ones too low, so the real gap may be much wider than r²SCAN's.", "With spin–orbit coupling a gap in r²SCAN+rVV10 is usually too narrow, so it needn't be nearer the real one than the gap without.", "r²SCAN+rVV10 can choose the wrong magnetic order, or give one to a crystal that really has none."], "caution": "The crystal's structure or ground state is in some doubt; see the notes after the results.", "values": {"sites": {"Np": {"isomer_shift_mm_per_s": -2, "quadrupole_coupling_mm_per_s": null}}}, "structure": {"cell": {"a": 7.114, "b": 12.292, "c": 8.382, "beta": 106.24}, "sites": [["Rb", "4g", 0, 0.1656, 0], ["Mg", "2c", 0, 0, 0.5], ["Np", "4h", 0, 0.3334, 0.5], ["Se", "4i", 0.267, 0, 0.3099], ["Se", "8j", 0.2293, 0.1656, 0.6913]], "relaxed_in": "r²SCAN+rVV10", "starting_structure": "a calculated one from the Alexandria database"}, "ground_state": {"method": "r²SCAN+rVV10", "program": "dft", "energy_above_hull_meV_per_atom": 18, "magnetic_order": "antiferromagnetic"}, "notes_on_the_results": {"notes": ["At Np the calculation gives a quadrupole coupling eQVzz of −7.66 mm/s, from Vzz = −3.92 at 53° to its shortest bond (to Se) and η = 0.05, with Vzz in 10²¹ V/m².", "No quadrupole coupling is given as a value, since the f shell may be partly filled, and this calculation can't be relied on for which of its orbitals are filled.", "No hyperfine field is given, since at Np it usually comes mostly from the 5f electrons' orbital moment, which needs spin–orbit coupling.", "The remaining notes are on the crystal's structure and ground state.", "The ground state's band edges weren't searched for again with spin–orbit coupling, so its gap with that may be too wide."]}, "run_times": {"this_property": ["r²SCAN+rVV10 single point with electric field gradients (22 atoms, 54 k-points, spin-polarised, 800 eV cutoff): 9.0 min on 16 vCPUs (Intel Xeon)."]}}